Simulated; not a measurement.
{"formula": "Li2DyErS4", "space_group": "P2/m", "property": "relaxed structure and formation energy", "method": {"name": "r²SCAN", "program": "our DFT code", "known_error": "On compounds of trivalent lanthanides with 4f in the core in our tests, it missed measured volumes by 1.5% and five formation enthalpies by 0.1 eV per atom on average. Its competing phases and elements may have used any of our builds. Put on one zero, their energies agreed within 0.13 meV per atom in nine of ten, but about one magnetic run in fifty ended in another state."}, "notes": ["A learned potential took the relaxation's first steps, and DFT finished it. No distortion of lower symmetry was looked for, except any that an order of spins or orbitals brings, so the crystal may be unstable against one.", "The hull is built from a list of measured and predicted phases of these elements, in the same method. Most of those were relaxed by a learned potential and then loosely by DFT, which in a few left the potential's cell as it was.", "A label such as Li1 counts that element's sites, in the structure's order.", "The formation energy is relative to bcc Li, hcp Dy (taken without spin, though weak 5d moments would lower that metal by about 20 meV per atom in r²SCAN with 4f frozen), hcp Er (taken without spin, though weak 5d moments would lower that metal by about 20 meV per atom in r²SCAN with 4f frozen) and orthorhombic S₈.", "Our list of phases has no other structure of this formula, so none was compared.", "Dy and Er are calculated as trivalent, with their 4f electrons held in the core, so those moments and levels are left out. Their PAW files are pslibrary's, regenerated with an added f projector that was set by agreement with VASP.", "Holding 4f in the core leaves false steps in formation energy from one lanthanide to the next. The energy above the hull mostly cancels these steps. A frozen 4f shell overstates the lanthanides' contraction. In our r²SCAN tests against measured cells, insulators' volumes were typically 2% too large with Pr or Nd and 1 to 2% too small with Dy to Tm, against 0.5% too large with Y, La or Lu.", "The gap in r²SCAN is usually too narrow, but the 4f levels that are left out, above all Pr's and Tb's, can really lie inside a wide gap, and make the real one narrower still."], "structure": {"cell": {"a": 6.558, "b": 3.884, "c": 6.727, "beta": 109.99}, "sites": [["Li", "1a", 0, 0, 0], ["Li", "1f", 0, 0.5, 0.5], ["Dy", "1e", 0.5, 0.5, 0], ["Er", "1g", 0.5, 0, 0.5], ["S", "2m", 0.2509, 0, 0.7482], ["S", "2n", 0.2519, 0.5, 0.2527]], "relaxed_in": "r²SCAN", "before_relaxation": {"source": "a calculated one from the Alexandria database", "space_group": "P2/m", "cell": {"a": 6.562, "b": 3.897, "c": 6.747, "beta": 109.99}, "sites": [["Li", "1a", 0, 0, 0], ["Li", "1f", 0, 0.5, 0.5], ["Dy", "1e", 0.5, 0.5, 0], ["Er", "1g", 0.5, 0, 0.5], ["S", "2m", 0.2499, 0, 0.7483], ["S", "2n", 0.2508, 0.5, 0.2524]]}}, "values": {"formation_energy_eV_per_atom": -2.13, "energy_above_hull_meV_per_atom": 0, "band_gap_eV": 2.36, "gap_is_direct": false, "least_direct_gap_eV": 2.37, "density_g_per_cm3": 4.87, "volume_Å3_per_atom": 20.13, "magnetic_order_without_4f_moments": "none", "dimensions_of_bonding": 3, "is_polar": false, "nearest_neighbours_Å": {"Er–S": 2.71, "Dy–S": 2.72, "Li–S": 2.72}, "neighbours": {"Li1": "6 S (4 at 2.73 and 2 at 2.74 Å) [LiS₆ octahedron]", "Li2": "6 S at 2.72 Å [LiS₆ octahedron]", "Dy": "6 S (4 at 2.72 and 2 at 2.73 Å) [DyS₆ octahedron]", "Er": "6 S at 2.71 Å [ErS₆ octahedron]", "S1": "1 Er at 2.71 Å, 3 Li (2 at 2.72 and 1 at 2.74 Å) and 2 Dy at 2.72 Å", "S2": "2 Er at 2.71 Å, 3 Li (1 at 2.72 and 2 at 2.73 Å) and 1 Dy at 2.73 Å"}, "shortest_distances_of_other_pairs_Å": {"Li–Dy": 3.81, "Li–Er": 3.81, "Li–Li": 3.88, "Dy–Dy": 3.88, "Dy–Er": 3.88, "Er–Er": 3.88}, "lowest_mixture_of_other_formulas": [{"formula": "LiDyS2", "space_group": "R-3m", "share_of_atoms": 0.5, "formation_energy_eV_per_atom": -2.126, "structure_is_from": "the Materials Project"}, {"formula": "LiErS2", "space_group": "R-3m", "share_of_atoms": 0.5, "formation_energy_eV_per_atom": -2.135, "structure_is_from": "the Materials Project"}], "energy_above_that_mixture_meV_per_atom": 0}, "notes_on_the_results": {"notes": ["Through its 6 S, Li1 shares edges with 6 Li, 4 Dy and 2 Er, and corners with 6 Er. Through its 6 S, Li2 shares edges with 6 Li, 2 Dy and 4 Er, and corners with 6 Dy. Through its 6 S, Dy shares edges with 6 Li, 2 Dy and 4 Er, and corners with 6 Li. Through its 6 S, Er shares edges with 6 Li, 4 Dy and 2 Er, and corners with 6 Li.", "No moments survive from a start with parallel spins.", "The band gap is indirect, from a point near k = (0, 0.05, 0) to the zone-boundary point k = (0.5, 0.5, −0.5). The least direct gap lies at Γ. Here k is in the reciprocal axes of the conventional cell."]}, "run_times": {"relaxation_and_ground_state": ["The learned potential PET-OMat, first guess at the structure, which DFT may not use (8 atoms): 7 s on 4 vCPUs (Intel Xeon).", "Our DFT code, r²SCAN single point, 2 runs (8 atoms): 16 s (240 k-points) and 17 s (54 k-points, spin-polarised) on 4 vCPUs (Intel Xeon).", "Our DFT code, r²SCAN relaxation (8 atoms, 54 k-points, 6 steps): 24 s on 4 vCPUs (Intel Xeon).", "Our DFT code, r²SCAN single point with band energies, 2 runs (8 atoms, 54 k-points): 8 s (bands at 20 k-points) and 19 s (bands at 137 k-points) on 4 vCPUs (Intel Xeon).", "Together these used 6.1 vCPU-minutes."]}}